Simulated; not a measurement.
{"formula": "MnFe7", "space_group": "Im-3m", "property": "optical response and colour of a metal", "method": {"name": "r²SCAN", "program": "dft", "known_error": "In our tests on 21 metals, its reflectance near 633 nm missed the measured one by 4 percentage points in the median, but by 19 to 28 in copper, TiN and AuAl₂, and in an earlier test by 38 in VN."}, "notes": ["The spectrum is that of independent particles, without local fields or spin–orbit coupling. The free electrons' damping isn't calculated, but taken as 0.1 eV. The transitions between bands are smeared by 0.1 eV, and their lifetimes, which would smooth peaks and dips, are left out.", "A reflectance is a flat surface's at normal incidence, and the colour is that of its mirror reflection in daylight. They and ε are means over polarisations. The film is free-standing and has that mean ε, and the sunlight is AM1.5G. The sphere is far smaller than the wavelength, and a value for a range is a mean over photon energy. The dip is the lowest clear local minimum from 390 to 750 nm, and its place is only rough.", "These are the figures of the magnetic order that is given, and can change much with that order. The plasma energy and colour can be far off if the moments are false.", "The lowest plasmon is taken as the first energy at which ε₁ rises through zero with an ε₂ under 2, or under 5 if that zero is sharp. The strongest peak of energy loss can lie far higher. Over 8 eV ε₁ often grazes zero, so the plasmon can be many eV wide, and another zero could have counted. Its energy hasn't been tested against measurement.", "The remaining notes are on the crystal's structure and ground state.", "r²SCAN puts the magnetic metals Cr, Fe and Co too low in energy beside many of their compounds, so one that has been made can seem unstable, most of all where that element is among its competing phases.", "r²SCAN can give a metal moments that are too large, or that the real one lacks, and can choose the wrong order."], "values": {"unscreened_plasma_energy_of_free_electrons_eV": 5.69, "lowest_plasmon_eV": 9.0, "interband_onset_eV": null, "reflectance_percent": {"450 nm": 46, "550 nm": 47, "633 nm": 49, "650 nm": 50}, "permittivity_at_633_nm": {"ε1": -0.09, "ε2": 15}, "dip_in_reflectance": {"wavelength_nm": 440, "reflectance_percent": 46}, "interband_ε2": {"0.5 eV": 63, "0.75 eV": 21, "1 eV": 13, "1.25 eV": 13, "1.5 eV": 14, "2 eV": 15, "3 eV": 15, "5 eV": 6.2}, "plasmonic_quality_−ε1/ε2_at_633_nm": 0.01, "colour_CIELAB": {"L*": 75, "a*": 1, "b*": 1, "C*": 1}, "sunlight_absorbed_by_an_opaque_piece_percent": 40, "daylight_through_a_10_nm_film_percent": 29, "absorption_of_a_small_sphere_in_water_um2_per_um3": {"400 to 700 nm": 16, "700 to 1350 nm": 7.5}, "mean_interband_ε2_from_800_to_2500_nm": 21}, "structure": {"cell": {"a": 5.788}, "sites": [["Mn", "2a", 0, 0, 0], ["Fe", "6b", 0, 0.5, 0.5], ["Fe", "8c", 0.25, 0.25, 0.25]], "relaxed_in": "r²SCAN", "starting_structure": "a calculated one from the Open Quantum Materials Database"}, "ground_state": {"method": "r²SCAN", "program": "dft", "energy_above_hull_meV_per_atom": 64, "magnetic_order": "ferromagnetic"}, "notes_on_the_results": {"notes": ["The mean ε₁ first rises through zero at 1.97 eV, but with an ε₂ of 15 that is too damped to count as a plasmon. The lowest zero that is sharp, or has little loss, is the plasmon at 9.00 eV.", "Up to 8 eV, the mean ε₂ of the transitions between bands has a local peak of 18 at 3.6 eV. It is already over 1 at 0.3 eV, the lowest energy that is looked at, so no onset is given. A clear window, in which it stays under 1 just above the plasmon, is looked for only where the plasmon lies under 5 eV.", "The absorption of a small sphere of it in water has no strong, clear peak between 0.5 and 5 eV, but rises to 80 μm² per μm³ by 5 eV. The sphere's plasmon needs ε₁ near −3.5 and a small ε₂."]}, "run_times": {"this_property": ["r²SCAN single point with independent-particle optics (8 atoms, 10×10×10 k-mesh, 72 empty bands, spin-polarised): 14 min on 4 vCPUs (AMD EPYC)."]}}